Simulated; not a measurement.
{"formula": "C10H10Na2O8S2", "space_group": "P2_1/c", "property": "point defect", "of": {"defect": "C vacancy", "site": ["C", "4e", 0.4929, 0.1326, 0.8545]}, "method": {"name": "HSE06 supercell at one k-point, with the atoms held where r²SCAN+rVV10 left them after a search in PBEsol, and corrected for its size", "program": "VASP 6.6.1, with our DFT code for the band gap and the permittivities, and pydefect 0.10.1 for the correction"}, "notes": ["VASP then ran HSE06 on one of the defect's structures and on the perfect cell, with the atoms held. Those are the states that were stable in r²SCAN or might become so, and the hybrid hasn't tested any other charge. The valence-band top is the perfect cell's highest level, moved by r²SCAN's step from its k-point to the true top, and the gap of 3.7 eV is HSE06's by our DFT code.", "Only the nearest neighbours are listed, so longer bonds may be left out.", "The remaining notes are on the crystal's structure and ground state.", "The gap in r²SCAN+rVV10 is typically 20 to 30% too narrow, by our tests."], "caution": "Some of these results are doubtful; see the notes after them.", "values": {"host_band_gap_eV": 3.75, "stable_charges": [0], "transition_levels": []}, "structure": {"cell": {"a": 11.388, "b": 5.481, "c": 10.557, "beta": 97.23}, "sites": [["Na", "4e", 0.0874, 0.0976, 0.1599], ["H", "4e", 0.1227, 0.1456, 0.8806], ["H", "4e", 0.1336, 0.5798, 0.2943], ["H", "4e", 0.3156, 0.237, 0.8662], ["H", "4e", 0.3201, 0.5635, 0.6419], ["H", "4e", 0.4674, -0.0196, 0.7919], ["C", "4e", 0.3529, 0.6298, 0.0273], ["C", "4e", 0.3865, 0.6787, 0.6076], ["C", "4e", 0.4077, 0.2232, 0.3968], ["C", "4e", 0.4385, 0.0247, 0.4802], ["C", "4e", 0.4929, 0.1326, 0.8545], ["O", "4e", 0.0922, 0.0752, 0.7979], ["O", "4e", 0.1351, 0.7354, 0.5424], ["O", "4e", 0.1745, 0.1692, 0.5173], ["O", "4e", 0.1833, 0.6077, 0.8395], ["S", "4e", 0.1994, 0.5813, 0.9792]], "relaxed_in": "r²SCAN+rVV10", "starting_structure": "a measured one from the Crystallography Open Database"}, "ground_state": {"method": "r²SCAN+rVV10", "program": "our DFT code", "energy_above_hull_meV_per_atom": 147, "magnetic_order": "none"}, "notes_on_the_results": {"notes": ["Charges from +2 to −2 were calculated, in a supercell of 128 atoms whose images lie 11.0 Å apart. There, at one mean-value k-point, away from Γ, VASP relaxed 13 defect structures with PBEsol, and then, with r²SCAN+rVV10, the best at each charge that the defect held. A relaxation stops, often at its first step in the second functional, once it is predicted to gain under 4 meV more in the first or 8 meV in the second, and that gain is counted. One that runs out of steps may have up to 50 meV left. The size correction (after Kumagai and Oba) uses a static permittivity of 3.8 to 4.8 by axis. Of two sites it is on the one that is lowest at a charge of 0, by 0.38 eV in PBEsol. Its other charges were started only there, and on another site its levels may differ. Of the five sites that C has, only three were calculated.", "The defect is neutral at every Fermi level, with no level found in the gap. No positive state was found to be stable in the gap. No negative state was found to be stable in the gap.", "Counting from the valence-band top, the study from r²SCAN+rVV10's energies, in the same gap, has no level in the gap.", "At a charge of 0, one H atom nearby moves 2.1 Å, into the empty site, and then has 1 C at 1.10 Å, while one other H atom moves 1.2 Å, and 3 atoms have between them formed 1 C–H bond of 1.10 Å and 1 C–C bond of 1.50 Å.", "It didn't settle on every site, so a lower one may have been missed.", "HSE06 often makes so wide a gap too narrow, by a few tenths of an eV or, in the widest, by over 2 eV, so levels may lie further from one edge or both than is given, and one just inside the true gap may be missed.", "The remaining notes are on the crystal's structure and ground state.", "Its volume ends 5% smaller than in the measured structure from which it began."], "on_the_method": {"known_error": "This sort of defect wasn't checked systematically, but donors' levels deeper than 0.1 eV were 0.3 eV from measured ones on average, and anion vacancies' 0.5 eV."}}, "run_times": {"this_property": ["Our DFT code, r²SCAN single point, 2 runs (64 atoms): 9 s (16 k-points) and 17 s (72 k-points) on 16 vCPUs (AMD EPYC).", "Our DFT code, r²SCAN single point with band energies, 3 runs (64 atoms): from 10 s (36 k-points, bands at 4 k-points) to 37 s (16 k-points, bands at 67 k-points) on 16 vCPUs (AMD EPYC), summing to 62 s.", "Our DFT code, HSE06 single point with band energies (64 atoms, 8 k-points, bands at 1 k-point): 1.8 min on 32 vCPUs (Intel Xeon).", "Our DFT code, r²SCAN DFPT Γ-point phonons, permittivity and Born charges with their ground state (64 atoms, 16 k-points, further k-points of its own for the field's response): 2.8 min on 16 vCPUs (AMD EPYC).", "pydefect, finite-size charge corrections, 13 runs: 2 to 4 s each on 4 vCPUs, summing to 30 s.", "Its runs, timed or not, include those on the perfect crystal, and the semilocal search for the defect's structures."]}}